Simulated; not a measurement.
{"formula": "HfZnIn", "space_group": "P-6m2", "property": "plasma frequency and Fermi velocity", "method": {"name": "r²SCAN", "program": "The DFT code and BoltzTraP2 26.3.1", "known_error": "In our tests on 28 metals, its plasma frequencies missed the measured ones by 13% in the median and were mostly too high, most of all in the magnets Fe and FeSn, at 1.7 and 2.6 times the measured."}, "notes": ["BoltzTraP2 interpolated the bands from 297 irreducible k-points. The sums over the Fermi surface are at 300 K, without spin–orbit coupling. The plasma frequency is Drude's, unscreened. All electrons are taken to have one mean free path λ, which isn't calculated. Correlations that make electrons heavier are left out."], "values": {"plasma_frequency_eV": 3.89, "rms_fermi_velocity_1e5_m_per_s": 5.96, "resistivity_times_mean_free_path_1e-16_ohm_m2": 20.7, "lowest_plasma_frequency_eV": 2.75, "highest_plasma_frequency_eV": 5.51, "resistivity_times_mean_free_path_along_best_axis_1e-16_ohm_m2": 10.9, "resistivity_times_mean_free_path_along_worst_axis_1e-16_ohm_m2": 37.1}, "structure": {"cell": {"a": 4.543, "c": 3.193}, "sites": [["Hf", "1a", 0, 0, 0], ["Zn", "1d", "1/3", "2/3", 0.5], ["In", "1f", "2/3", "1/3", 0.5]], "relaxed_in": "r²SCAN", "starting_structure": "a calculated one from the Alexandria database"}, "ground_state": {"method": "r²SCAN", "program": "dft", "energy_above_hull_meV_per_atom": 70, "magnetic_order": "none"}, "notes_on_the_results": {"notes": ["The plasma frequency is 2.75 eV in the ab plane and 5.51 along c, with a root mean square of 3.89. On their own k-mesh, these sums have 0.31 states per eV and atom at the Fermi level.", "The resistivity times λ is 37.1 × 10⁻¹⁶ Ω m² in the ab plane and 10.9 along c, with a harmonic mean of 20.7."]}, "run_times": {"this_property": ["r²SCAN single point with band energies, 3 runs (3 atoms, 972 k-points): from 11 s (bands at 112 k-points) to 32 s (bands at 320 k-points) on 4 vCPUs (Intel Xeon), summing to 55 s.", "BoltzTraP2, band interpolation and Boltzmann transport, 2 runs (3 atoms): 6 s (3 bands, 112 irreducible k-points) and 7 s (4 bands, 297 irreducible k-points) on 4 vCPUs (Intel Xeon).", "Together these used 4.5 vCPU-minutes."]}}